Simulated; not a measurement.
{"material": "amorphous SiO₂/largely crystalline HfO₂ with an oxide layer of 75% Lu and 25% Sn", "family": "dipole layers between amorphous silica and largely crystalline hafnia", "design": {"dopant": "Sn", "codopant": "Lu", "share": 75}, "added_cations_1e14_per_cm2": {"Lu": 5.44, "Sn": 1.81}, "method": "Learned potentials made this structure. NEP89 quenched the two films, and PET-MAD relaxed them, and then, with every mass set to 25 u, melted the middle of the stack at 5000 K, held it at 3200 K for 4.5 ps, cooled it to 1400 K in 9 ps and then to 100 K, and relaxed it. r²SCAN at 500 eV (PAW, Γ point, dipole correction) then relaxed it for up to 12 steps, towards 0.12 eV/Å. Atoms tagged 0 stayed where the potentials put them, and those tagged 2 moved as one body. The undoped stacks' and crystalline oxides' values were calculated beforehand in the DFT code, with the same PAW files. A threshold shift is the vacuum step of a blank, which is the same stack with a layer of HfO₂, less this stack's.", "check_against_measurements": "This method missed its check: for six elements, differences between mean shifts were 0.32 V off, where 0.25 was allowed and predicting no change gives 0.44. That supports a large change's direction, and not its size. The other quantities are unchecked. No measured shift was compared for Lu. No measured shift was compared for Sn.", "limits": "There is no silicon channel, gate metal or fixed charge, and the layer was put at the interface by hand. The potentials have no explicit long-range electrostatics. PET-MAD's energies favour large dipoles more than r²SCAN's do, so it probably exaggerates differences between layers. The slab's free faces can set its gap. The melt's height is fixed by an assumed volume for each oxide, which the added thickness mostly repeats.", "note": "This is one small glass. Its step scatters from glass to glass by 0.6 to 1.2 V, depending on the layer, so only the mean of many is a prediction. A state's shares are as the DFT code divides it among the atoms, and another division would give other shares.", "zero_of_the_shifts": "The blank only adds HfO₂ to HfO₂, which should shift nothing, yet its vacuum step lies 0.26 ± 0.05 V from that of the stack with no layer, for an unknown cause. So the zero of these shifts is unsure by about that much, and those from the blank were mostly more negative than the measured ones.", "threshold_shift_of_all_cells_V": {"mean": -0.332, "standard_error": 0.072, "cells": 120, "mean_from_the_stack_with_no_layer": -0.061}, "r2SCAN": {"vacuum_step_hafnia_less_silica_eV": -1.443, "slab_gap_eV": 3.22, "highest_filled_state_shares": {"O": 0.84, "Si": 0.0, "Hf": 0.03, "Sn": 0.0, "Lu": 0.12}, "lowest_empty_state_shares": {"O": 0.59, "Si": 0.05, "Hf": 0.02, "Sn": 0.33, "Lu": 0.02}, "threshold_shift_V": 0.015, "largest_force_left_eV_per_angstrom": 0.091, "dopants": {"Lu": {"effective_coordination_number": 5.42, "oxygen_bond_angstrom": 2.212, "share_of_its_oxygens_on_Si": 0.22, "share_of_its_oxygens_on_Hf": 0.78}, "Sn": {"effective_coordination_number": 4.91, "oxygen_bond_angstrom": 2.024, "share_of_its_oxygens_on_Si": 0.4, "share_of_its_oxygens_on_Hf": 0.6}}, "Si_O_Si_bridges": 41, "oxygens_on_one_Si": 14, "O_O_bonds": 0}, "structure_from_the_learned_potentials": {"cell_angstrom": [10.5, 10.5, 29.0], "elements": "O Si Si Si O O O Si O O O Si Si O Si O Si Si Si O Si O O Si O O O Si Si O O O O O Si O O Si O O Si O O O O Si O O Si O O O O Si O Si O O O Si Si O O Si O O O O O O O O O O O O O O O Hf O O O Hf O O O Hf O O Hf O Hf O O O O Hf O O O Hf O O Hf O O Hf Hf Hf O O O Hf O Hf O O O O O Hf Hf Hf Hf O O O Hf Hf O O Hf O O O Hf Hf Hf O Hf O O O O O O Sn O O O O Lu O O O O O Lu O Lu Lu Lu Sn Lu", "tags": "001111000001101110010001101001100011101001111100110101001111100011011110122121111112121212212111211222211221211221212212121221111222122211212221111111111111111111111", "positions_angstrom": [[3.377, 3.662, 5.819], [4.443, 4.417, 6.803], [7.281, 6.739, 8.896], [4.05, 0.347, 12.198], [5.391, 5.876, 12.431], [1.358, 5.686, 11.632], [4.053, 10.207, 8.268], [3.452, 9.07, 7.265], [10.32, 10.194, 5.632], [0.429, 7.787, 6.916], [9.6, 4.135, 7.13], [9.055, 8.932, 12.59], [4.905, 0.223, 9.511], [0.727, 4.237, 5.175], [2.491, 3.112, 14.834], [9.063, 10.424, 9.29], [0.953, 7.249, 11.328], [1.226, 7.245, 8.264], [0.24, 4.218, 8.249], [3.995, 9.611, 13.275], [5.361, 7.169, 6.747], [0.87, 9.965, 8.087], [9.397, 2.346, 5.142], [7.874, 9.514, 9.813], [0.538, 1.399, 9.989], [4.699, 8.564, 6.361], [8.241, 8.468, 13.886], [9.644, 3.925, 5.543], [10.428, 0.563, 8.762], [9.798, 10.385, 12.923], [7.974, 9.361, 11.435], [4.219, 6.012, 6.68], [7.773, 5.666, 7.775], [6.551, 6.678, 5.755], [2.783, 8.531, 13.327], [5.675, 3.948, 10.612], [10.12, 3.805, 9.66], [0.819, 9.331, 6.587], [2.563, 1.038, 12.29], [2.749, 7.837, 8.102], [1.814, 3.294, 6.022], [8.169, 8.069, 9.13], [1.571, 9.261, 14.209], [5.688, 10.412, 16.581], [2.176, 9.333, 16.942], [1.966, 4.176, 11.926], [6.019, 4.172, 6.41], [0.948, 5.666, 8.36], [7.812, 4.452, 14.07], [1.142, 1.966, 14.717], [9.992, 1.498, 7.509], [10.11, 7.774, 12.11], [1.41, 1.772, 5.611], [4.351, 3.388, 9.83], [2.364, 9.515, 6.136], [7.235, 5.285, 6.265], [3.867, 2.42, 15.212], [4.687, 1.825, 9.58], [0.748, 7.659, 9.778], [10.191, 2.599, 10.755], [6.419, 5.129, 11.457], [4.112, 3.984, 8.327], [5.928, 7.349, 8.275], [10.37, 1.303, 5.928], [2.556, 3.991, 13.44], [0.706, 3.126, 11.922], [1.483, 3.366, 7.62], [5.202, 1.421, 12.336], [6.466, 10.248, 9.455], [7.631, 4.48, 12.399], [3.051, 3.769, 10.763], [8.346, 4.826, 5.149], [6.854, 3.163, 14.339], [3.44, 5.388, 22.041], [10.438, 0.137, 22.038], [7.348, 9.809, 18.97], [6.938, 7.915, 21.85], [6.892, 0.533, 14.313], [1.645, 3.984, 19.632], [3.36, 7.824, 19.827], [3.55, 4.051, 17.991], [0.252, 1.718, 17.925], [5.174, 6.704, 20.197], [10.439, 3.914, 23.426], [2.187, 8.159, 11.883], [8.687, 2.62, 23.798], [10.342, 9.713, 18.337], [1.689, 1.25, 22.32], [7.125, 4.328, 18.009], [5.188, 7.872, 23.806], [3.44, 3.912, 23.423], [1.985, 9.284, 19.761], [5.19, 1.249, 22.32], [10.098, 4.249, 17.733], [1.618, 1.48, 20.168], [6.997, 6.918, 18.093], [3.437, 2.661, 21.837], [7.034, 9.356, 15.29], [4.919, 9.067, 19.372], [1.693, 5.06, 23.857], [3.439, 0.134, 22.035], [8.689, 6.506, 22.338], [1.688, 2.62, 23.791], [5.241, 3.97, 19.852], [10.462, 2.93, 19.674], [8.689, 10.317, 23.854], [10.44, 5.39, 22.045], [6.774, 8.021, 19.71], [10.438, 9.169, 23.433], [3.259, 7.695, 16.229], [5.455, 8.1, 15.327], [5.189, 2.619, 23.792], [10.431, 2.665, 21.839], [6.993, 3.002, 19.667], [5.189, 5.059, 23.856], [1.718, 0.258, 18.453], [10.43, 7.916, 21.852], [8.686, 7.874, 23.813], [1.535, 6.836, 16.163], [6.938, 2.663, 21.838], [8.815, 2.114, 11.35], [8.688, 1.253, 22.323], [5.425, 0.293, 18.545], [5.191, 6.501, 22.334], [6.94, 3.912, 23.426], [8.771, 1.532, 19.903], [3.315, 7.263, 14.138], [8.781, 4.156, 19.978], [5.323, 6.362, 14.402], [3.439, 9.168, 23.43], [6.941, 5.388, 22.042], [1.69, 10.315, 23.851], [8.739, 0.53, 17.943], [5.188, 10.315, 23.852], [1.686, 7.873, 23.805], [8.691, 5.061, 23.858], [10.169, 3.044, 16.081], [3.475, 2.901, 19.615], [6.939, 9.167, 23.432], [3.538, 1.212, 18.294], [1.689, 6.502, 22.334], [6.94, 0.135, 22.038], [3.437, 7.913, 21.849], [8.608, 6.979, 20.172], [7.188, 5.762, 14.738], [4.208, 10.059, 10.795], [9.285, 4.111, 14.643], [1.06, 0.523, 13.374], [1.673, 6.694, 20.174], [3.453, 6.872, 18.059], [4.419, 5.74, 16.002], [6.784, 1.767, 18.016], [5.878, 1.89, 15.732], [8.631, 9.467, 16.482], [8.75, 1.708, 16.291], [7.116, 6.076, 10.35], [10.092, 6.924, 17.945], [1.642, 3.903, 15.988], [1.756, 5.211, 17.751], [5.3, 1.479, 20.212], [0.063, 8.064, 19.756], [7.187, 1.827, 12.648], [0.102, 8.436, 16.5], [8.616, 5.613, 18.489], [5.218, 5.395, 18.132]]}, "structure_after_r2SCAN": {"cell_angstrom": [10.5, 10.5, 29.0], "elements": "O Si Si Si O O O Si O O O Si Si O Si O Si Si Si O Si O O Si O O O Si Si O O O O O Si O O Si O O Si O O O O Si O O Si O O O O Si O Si O O O Si Si O O Si O O O O O O O O O O O O O O O Hf O O O Hf O O O Hf O O Hf O Hf O O O O Hf O O O Hf O O Hf O O Hf Hf Hf O O O Hf O Hf O O O O O Hf Hf Hf Hf O O O Hf Hf O O Hf O O O Hf Hf Hf O Hf O O O O O O Sn O O O O Lu O O O O O Lu O Lu Lu Lu Sn Lu", "tags": "001111000001101110010001101001100011101001111100110101001111100011011110122121111112121212212111211222211221211221212212121221111222122211212221111111111111111111111", "positions_angstrom": [[3.377, 3.662, 5.819], [4.443, 4.417, 6.803], [7.302, 6.759, 8.871], [4.064, 0.368, 12.183], [5.492, 5.88, 12.413], [1.452, 5.682, 11.61], [4.053, 10.207, 8.268], [3.452, 9.07, 7.265], [10.32, 10.194, 5.632], [0.429, 7.787, 6.916], [9.6, 4.135, 7.13], [9.11, 8.896, 12.526], [4.935, 0.216, 9.496], [0.727, 4.237, 5.175], [2.626, 3.09, 14.779], [9.069, 10.446, 9.306], [1.005, 7.232, 11.326], [1.226, 7.245, 8.264], [0.24, 4.218, 8.249], [3.978, 9.67, 13.297], [5.361, 7.169, 6.747], [0.87, 9.965, 8.087], [9.397, 2.346, 5.142], [7.894, 9.494, 9.772], [0.571, 1.404, 9.968], [4.699, 8.564, 6.361], [8.299, 8.488, 13.838], [9.644, 3.925, 5.543], [10.428, 0.563, 8.762], [9.892, 10.337, 12.783], [8.003, 9.27, 11.38], [4.219, 6.012, 6.68], [7.773, 5.666, 7.775], [6.551, 6.678, 5.755], [2.827, 8.526, 13.344], [5.757, 3.961, 10.571], [10.123, 3.805, 9.658], [0.819, 9.331, 6.587], [2.562, 1.028, 12.212], [2.749, 7.837, 8.102], [1.814, 3.294, 6.022], [8.208, 8.087, 9.024], [1.583, 9.224, 14.235], [5.894, 10.465, 16.564], [2.432, 9.389, 16.904], [2.042, 4.169, 11.9], [6.019, 4.172, 6.41], [0.948, 5.666, 8.36], [7.964, 4.493, 14.013], [1.271, 1.945, 14.688], [9.992, 1.498, 7.509], [10.141, 7.699, 12.1], [1.41, 1.772, 5.611], [4.417, 3.385, 9.815], [2.364, 9.515, 6.136], [7.235, 5.285, 6.265], [4.005, 2.409, 15.154], [4.762, 1.823, 9.562], [0.784, 7.662, 9.785], [10.244, 2.602, 10.748], [6.504, 5.143, 11.422], [4.112, 3.984, 8.327], [5.928, 7.349, 8.275], [10.37, 1.303, 5.928], [2.661, 3.974, 13.397], [0.771, 3.142, 11.894], [1.483, 3.366, 7.62], [5.201, 1.451, 12.34], [6.488, 10.225, 9.417], [7.728, 4.483, 12.342], [3.129, 3.758, 10.752], [8.346, 4.826, 5.149], [6.962, 3.244, 14.328], [3.681, 5.434, 22.005], [10.68, 0.182, 22.002], [7.583, 9.854, 18.947], [7.18, 7.961, 21.814], [7.031, 0.613, 14.268], [1.87, 4.014, 19.581], [3.592, 7.864, 19.793], [3.789, 4.062, 17.946], [0.463, 1.756, 17.875], [5.415, 6.74, 20.156], [10.681, 3.96, 23.39], [2.214, 8.165, 11.906], [8.929, 2.666, 23.762], [10.575, 9.749, 18.285], [1.93, 1.296, 22.284], [7.356, 4.373, 17.99], [5.43, 7.918, 23.77], [3.681, 3.958, 23.387], [2.231, 9.328, 19.704], [5.432, 1.295, 22.284], [10.305, 4.295, 17.679], [1.849, 1.515, 20.125], [7.233, 6.967, 18.052], [3.679, 2.707, 21.801], [7.206, 9.445, 15.257], [5.159, 9.078, 19.29], [1.934, 5.106, 23.821], [3.68, 0.18, 21.998], [8.931, 6.552, 22.301], [1.93, 2.666, 23.755], [5.467, 4.001, 19.829], [10.69, 2.967, 19.637], [8.931, 10.362, 23.818], [10.681, 5.436, 22.009], [7.008, 8.059, 19.67], [10.68, 9.215, 23.397], [3.506, 7.75, 16.218], [5.619, 8.178, 15.268], [5.431, 2.664, 23.756], [10.673, 2.711, 21.803], [7.224, 3.043, 19.644], [5.431, 5.105, 23.82], [1.944, 0.307, 18.405], [10.672, 7.962, 21.815], [8.928, 7.919, 23.776], [1.779, 6.887, 16.148], [7.179, 2.709, 21.802], [8.88, 2.108, 11.363], [8.93, 1.299, 22.287], [5.655, 0.328, 18.535], [5.433, 6.547, 22.298], [7.182, 3.958, 23.389], [9.004, 1.572, 19.872], [3.459, 7.291, 14.128], [9.02, 4.2, 19.949], [5.511, 6.427, 14.364], [3.681, 9.214, 23.393], [7.183, 5.434, 22.006], [1.932, 10.361, 23.815], [8.964, 0.567, 17.902], [5.43, 10.361, 23.816], [1.928, 7.919, 23.768], [8.932, 5.107, 23.822], [10.336, 3.081, 16.033], [3.702, 2.929, 19.578], [7.181, 9.213, 23.396], [3.777, 1.246, 18.267], [1.931, 6.548, 22.298], [7.182, 0.181, 22.002], [3.678, 7.959, 21.813], [8.845, 7.009, 20.137], [7.381, 5.831, 14.663], [4.275, 10.055, 10.802], [9.436, 4.123, 14.575], [1.109, 0.491, 13.348], [1.915, 6.737, 20.143], [3.671, 6.893, 18.035], [4.661, 5.79, 15.981], [6.993, 1.813, 18.002], [6.028, 1.957, 15.739], [8.853, 9.546, 16.407], [8.912, 1.775, 16.277], [7.186, 6.123, 10.339], [10.322, 6.962, 17.907], [1.823, 3.908, 15.94], [1.991, 5.23, 17.682], [5.528, 1.509, 20.191], [0.311, 8.098, 19.709], [7.193, 1.918, 12.595], [0.34, 8.479, 16.436], [8.849, 5.659, 18.456], [5.442, 5.433, 18.127]]}, "run_times": ["melt and quench of 2 cells with the learned potential PET-MAD, 64 runs (165 atoms): 3,863 to 7,156 s each on 4 vCPUs (AMD EPYC).", "r²SCAN relaxation, 128 runs (165 atoms): 141 to 1,082 s each on 16 vCPUs (AMD EPYC, Intel Xeon).", "HSE06 single point, 4 runs (165 atoms): 471 to 678 s each on 16 vCPUs (AMD EPYC)."]}